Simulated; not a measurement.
{"formula": "YCo(CN)6", "space_group": "P6_3/mmc", "property": "large polarons", "method": {"name": "r²SCAN, by Fröhlich's model and Feynman's solution of it, from the band masses, the Born charges and the vibrations at Γ", "program": "dft", "known_error": "In our tests on six simple semiconductors and halides, the electrons' coupling lay within 20% of the value that follows from measurements in five (listed by Devreese, arXiv:cond-mat/0004497) and was half of it in CuCl (whose measured phonon we took from memory), and holes, edges of d or f bands and compounds of Pb, Bi or Po weren't tested."}, "notes": ["Masses are in electron masses, at the polar phonons' energy from each band edge, and α is the Fröhlich coupling. The model leaves out short-range forces, which can trap a carrier whatever its α.", "The remaining notes are on the crystal's structure and ground state.", "The gap in r²SCAN is typically 20 to 30% too narrow, by our tests.", "r²SCAN puts the magnetic metals Cr, Fe and Co too low in energy beside many of their compounds, so this crystal's energy above the hull may be too high."], "caution": "Some of these results are doubtful; see the notes after them.", "structure": {"cell": {"a": 7.413, "c": 13.001}, "sites": [["Y", "2c", "1/3", "2/3", 0.25], ["Co", "2a", 0, 0, 0], ["C", "12k", 0.1183, 0.2366, 0.0833], ["N", "12k", 0.191, 0.382, 0.136]], "relaxed_in": "r²SCAN", "starting_structure": "a calculated one from the Materials Cloud three-dimensional crystals database, as copied in the data set Massive Atomic Diversity"}, "values": {"electron_frohlich_coupling": 2.65, "electron_polaron_binding_meV": 118, "electron_polaron_mass_m_e": 2.5, "hole_frohlich_coupling": null, "hole_polaron_binding_meV": null, "hole_polaron_mass_m_e": null, "mean_longitudinal_polar_phonon_meV": 43}, "ground_state": {"method": "r²SCAN", "program": "dft", "energy_above_hull_meV_per_atom": 235, "magnetic_order": "none"}, "notes_on_the_results": {"notes": ["ε∞ is 2.36 and ε₀ is 3.30, and 1/ε∞ − 1/ε₀, as a mean over directions, is 0.120. The longitudinal polar modes that screen most lie between 26 and 63 meV.", "Electrons, at Γ: the conductivity mass is 1.4, and α uses ⟨√m⟩² = 1.4. Summed over the polar modes, α is 2.65, and with a mean phonon of 43 meV the length √(ħ/2mω) is 8.0 Å. The polaron is bound by 118 meV, and its mass is 2.5.", "Holes, at M: the conductivity mass is 4.5, and α uses ⟨√m⟩² = 6.1. Summed over the polar modes, α is 5.46, and with a mean phonon of 43 meV the length √(ħ/2mω) is 3.8 Å. The polaron is bound by 254 meV, and its mass is 130. With the band's anisotropy, the coupling adds to the polaron's mass, to first order, as α = 9.16 would in a round band. By direction and band, the masses run from about 2.0 to 95 or more, so one mass stands for them only roughly. The polaron's mass is unsure, since at so strong a coupling it rises steeply with any error in α, and the carrier may trap itself. None of these numbers for the holes counts as a value, since in some directions their band turns back short of the energy at which its mass is fitted, so that the fitted masses jump from one direction to the next.", "Each band within 0.12 eV of an edge is calculated out to 0.4 Å⁻¹ from it, and interpolated smoothly between the calculated directions. The conductivity mass is from the carriers' mean squared speed in those bands, by Boltzmann's weights. Their kT is set to two fifths of the phonons' energy, so that a parabolic band's current would be carried at that energy.", "For the coupling and the range of masses, a band is taken as a parabola in each direction, which understates α and the polaron's mass where it flattens further out. Where it doesn't reach the phonons' energy, the parabola is fitted where it comes nearest to that, and is rough. In the coupling, a split-off band counts by its Boltzmann factor at 300 K, or is left out if it's over 0.04 eV away and flat in some direction. A polaron's mass is the conductivity mass times the factor that Feynman's whole solution gives for the ellipsoid that best fits its band.", "The lowest vibration at Γ, at 34 cm⁻¹, is too near zero to tell whether the crystal would distort."]}, "run_times": {"this_property": ["r²SCAN DFPT Γ-point phonons, permittivity and Born charges with their ground state (28 atoms, 18 k-points, further k-points of its own for the field's response): 62 s on 16 vCPUs (AMD EPYC).", "r²SCAN single point with band energies, 3 runs (28 atoms, 18 k-points): from 9 s (bands at 14 k-points) to 16 s (bands at 49 k-points) on 16 vCPUs (AMD EPYC), summing to 38 s.", "Together these used 27 vCPU-minutes."]}}